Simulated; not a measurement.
{"formula": "Sr8As3P2", "space_group": "Cmmm", "property": "relaxed structure and formation energy", "method": {"name": "r²SCAN+rVV10", "program": "dft"}, "notes": ["A learned potential took the relaxation's first steps, and DFT finished it. No distortion of lower symmetry was looked for, except any that an order of spins or orbitals brings, so the crystal may be unstable against one.", "The hull is built from a list of measured and predicted phases of these elements, in the same method. Most of those were relaxed by a learned potential and then loosely by DFT, which in a few left the potential's cell as it was.", "The states at the Fermi level are averaged over about 0.1 eV.", "A label such as Sr1 counts that element's sites, in the structure's order.", "Our list of phases has no other structure of this formula, so none was compared."], "caution": "Some of these results are doubtful; see the notes after them.", "structure": {"cell": {"a": 10.615, "b": 14.925, "c": 5.234}, "sites": [["Sr", "4i", 0, 0.1301, 0], ["Sr", "4i", 0, 0.3843, 0], ["Sr", "8q", 0.2367, 0.3768, 0.5], ["As", "2c", 0.5, 0, 0.5], ["As", "4g", 0.2244, 0, 0], ["P", "4j", 0, 0.2366, 0.5]], "relaxed_in": "r²SCAN+rVV10", "before_relaxation": {"source": "a calculated one from the Alexandria database", "space_group": "Cmmm", "cell": {"a": 10.719, "b": 15.059, "c": 5.276}, "sites": [["Sr", "4i", 0, 0.1299, 0], ["Sr", "4i", 0, 0.3837, 0], ["Sr", "8q", 0.2368, 0.3767, 0.5], ["As", "2c", 0.5, 0, 0.5], ["As", "4g", 0.2248, 0, 0], ["P", "4j", 0, 0.2366, 0.5]]}}, "values": {"formation_energy_eV_per_atom": -1.184, "energy_above_hull_meV_per_atom": 102, "cohesive_energy_eV_per_atom": 3.63, "band_gap_eV": 0.0, "states_at_fermi_level_per_eV_per_atom": 0.18, "unenhanced_sommerfeld_coefficient_mJ_per_K2_per_mol_of_atoms": 0.43, "density_g_per_cm3": 3.96, "volume_Å3_per_atom": 31.89, "magnetic_order": "ferromagnetic", "kind_of_order_is_decided_in_this_method": false, "net_moment_μB_per_formula_unit": 0.88, "dimensions_of_bonding": 3, "is_polar": false, "nearest_neighbours_Å": {"Sr–P": 3.06, "Sr–As": 3.07}, "neighbours": {"Sr1": "2 P at 3.06 Å and 2 As at 3.07 Å [SrP₂As₂ tetrahedron, angles 102 to 117°]", "Sr2": "4 As (2 at 3.14 and 2 at 3.40 Å) and 2 P at 3.42 Å", "Sr3": "3 As (1 at 3.11 and 2 at 3.23 Å) and 2 P at 3.27 Å [distorted SrAs₃P₂ trigonal bipyramid]", "As1": "8 Sr (4 at 3.11 and 4 at 3.14 Å)", "As2": "8 Sr (2 at 3.07, 4 at 3.23 and 2 at 3.40 Å)", "P": "8 Sr (2 at 3.06, 4 at 3.27 and 2 at 3.42 Å)"}, "shortest_distances_of_other_pairs_Å": {"Sr–Sr": 3.45}, "lowest_mixture_of_other_formulas": [{"formula": "Sr5P3", "space_group": "P6_3/mcm", "share_of_atoms": 0.41, "formation_energy_eV_per_atom": -1.217, "structure_is_by_analogy": true}, {"formula": "Sr3As2", "space_group": "Pnma", "share_of_atoms": 0.385, "formation_energy_eV_per_atom": -1.357, "structure_is_by_analogy": true}, {"formula": "Sr5As3", "space_group": "P6_3/mcm", "share_of_atoms": 0.205, "formation_energy_eV_per_atom": -1.293, "structure_is_from": "the Materials Project"}], "energy_above_that_mixture_meV_per_atom": 102}, "notes_on_the_results": {"notes": ["Through its 2 As and 2 P, Sr1 shares edges with 6 Sr, and corners with 16 Sr (Sr–P/As–Sr 109 to 171°). Through its 4 As and 2 P, Sr2 shares faces with 5 Sr, edges with 7 Sr, and corners with 12 Sr (Sr–As/P–Sr 109 to 180°). Through its 3 As and 2 P, Sr3 shares faces with 3 Sr, edges with 6 Sr, and corners with 14 Sr (Sr–P/As–Sr 108 to 180°).", "The formation energy is relative to fcc Sr (ferromagnetic in r²SCAN+rVV10, unlike the real metal; the moments lower that metal by about 8 meV per Sr atom), grey As and black P (measured enthalpies usually start from red P or else from white P, which lies higher).", "The magnetic order is undecided, since no order with opposed spins was tried. DFT often gives a metal weak moments that the real one lacks, so this one's may not be real.", "Its electrons could fill whole bands, but these overlap the next by at least 0.70 eV."], "on_the_method": {"known_error": "On compounds with a large volume per atom in our tests, it missed measured formation enthalpies by 0.06 eV per atom and volumes by 1.7% on average. Its competing phases and elements may have used any of our builds. Put on one zero, their energies agreed within 0.13 meV per atom in nine of ten, but about one magnetic run in fifty ended in another state."}}, "run_times": {"relaxation_and_ground_state": ["The learned potential PET-MAD, first guess at the structure, which DFT may not use (13 atoms): 20 s on 4 vCPUs (AMD EPYC).", "r²SCAN+rVV10 single point (13 atoms, 32 k-points, spin-polarised): 20 s on 4 vCPUs (Intel Xeon).", "r²SCAN+rVV10 single point, 5 runs (13 atoms): from 8 s (120 k-points, light settings) to 23 s (240 k-points, spin-polarised) on 16 vCPUs (Intel Xeon), summing to 70 s.", "r²SCAN+rVV10 relaxation (13 atoms, 96 k-points, spin-polarised, 6 steps): 36 s on 16 vCPUs (Intel Xeon).", "r²SCAN+rVV10 single point with band energies, 2 runs (13 atoms, 240 k-points, spin-polarised): 37 s (bands at 11 k-points) and 45 s (bands at 116 k-points) on 16 vCPUs (Intel Xeon).", "Together these used 53 vCPU-minutes."]}}